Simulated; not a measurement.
{"formula": "Sr2RuIrSi2", "space_group": "P-4m2", "property": "relaxed structure and formation energy", "method": {"name": "r²SCAN", "program": "dft", "known_error": "On layered and molecular crystals in our tests, it missed measured formation enthalpies by 0.09 eV per atom on average, and without dispersion forces made volumes 4% too large. Its competing phases and elements may have used any of our builds. Put on one zero, their energies agreed within 0.13 meV per atom in nine of ten, but about one magnetic run in fifty ended in another state."}, "notes": ["A learned potential took the relaxation's first steps, and DFT finished it. No distortion of lower symmetry was looked for, except any that an order of spins or orbitals brings, so the crystal may be unstable against one.", "The values with spin–orbit coupling rest on a further run, with no atom moved and the spins started along c. All the others leave it out.", "The hull is built from a list of measured and predicted phases of these elements, in the same method. Most of those were relaxed by a learned potential and then loosely by DFT, which in a few left the potential's cell as it was.", "In our tests the cohesive energies of 22 transition metals missed by 0.4 eV per atom on average, and a compound carries its elements' errors in proportion.", "The states at the Fermi level are averaged over about 0.1 eV.", "The formation energy is relative to fcc Sr (ferromagnetic in r²SCAN, unlike the real metal; the moments lower that metal by about 8 meV per Sr atom), hcp Ru, fcc Ir and diamond Si.", "Our list of phases has no other structure of this formula, so none was compared."], "caution": "Some of these results are doubtful; see the notes after them.", "structure": {"cell": {"a": 4.181, "c": 8.487}, "sites": [["Sr", "2g", 0, 0.5, 0.3002], ["Ru", "1a", 0, 0, 0], ["Ir", "1b", 0.5, 0.5, 0], ["Si", "2g", 0, 0.5, 0.8665]], "relaxed_in": "r²SCAN", "before_relaxation": {"source": "a calculated one from the Open Quantum Materials Database", "space_group": "P-4m2", "cell": {"a": 4.225, "c": 7.789}, "sites": [["Sr", "2g", 0, 0.5, 0.3166], ["Ru", "1a", 0, 0, 0], ["Ir", "1b", 0.5, 0.5, 0], ["Si", "2g", 0, 0.5, 0.8494]]}}, "values": {"formation_energy_eV_per_atom": -0.752, "energy_above_hull_meV_per_atom": 0, "cohesive_energy_eV_per_atom": 5.14, "band_gap_eV": 0.0, "states_at_fermi_level_per_eV_per_atom": 0.41, "unenhanced_sommerfeld_coefficient_mJ_per_K2_per_mol_of_atoms": 0.97, "density_g_per_cm3": 5.87, "volume_Å3_per_atom": 24.73, "magnetic_order": "ferromagnetic", "kind_of_order_is_decided_in_this_method": false, "net_moment_μB_per_formula_unit": 0.58, "formation_energy_with_spin_orbit_eV_per_atom": -0.743, "band_gap_with_spin_orbit_eV": 0.0, "states_at_fermi_level_with_spin_orbit_per_eV_per_atom": 0.42, "dimensions_of_bonding": 2, "is_polar": false, "nearest_neighbours_Å": {"Ir–Si": 2.38, "Ru–Si": 2.38, "Sr–Si": 3.28}, "neighbours": {"Sr": "4 Si at 3.28 Å, 2 Ru at 3.30 Å, 2 Ir at 3.30 Å and 4 Sr at 4.18 Å [1 more Si at 3.68 Å]", "Ru": "4 Si at 2.38 Å, 4 Ir at 2.96 Å and 4 Sr at 3.30 Å", "Ir": "4 Si at 2.38 Å, 4 Ru at 2.96 Å and 4 Sr at 3.30 Å", "Si": "2 Ru at 2.38 Å, 2 Ir at 2.38 Å and 4 Sr at 3.28 Å [1 more Sr at 3.68 Å]"}, "shortest_distances_of_other_pairs_Å": {"Si–Si": 3.73}, "lowest_mixture_of_other_formulas": [{"formula": "SrIrSi", "space_group": "P4/nmm", "share_of_atoms": 0.5, "formation_energy_eV_per_atom": -0.824, "structure_is_from": "OQMD"}, {"formula": "SrRuSi", "space_group": "P4/nmm", "share_of_atoms": 0.5, "formation_energy_eV_per_atom": -0.65, "structure_is_from": "OQMD"}], "energy_above_that_mixture_meV_per_atom": -15}, "notes_on_the_results": {"notes": ["The strongest bonds, judged by their lengths, form layers, and the shortest contact between those is Sr–Sr at 4.50 Å.", "The magnetic order is undecided, since no order with opposed spins was tried. DFT often gives a metal weak moments that the real one lacks, so this one's may not be real.", "The Sr–Sr contact of 4.50 Å isn't counted as a bond, but is at most 5% longer than the bonds in Sr metal, so the crystal's bonding may well be three-dimensional after all."]}, "run_times": {"relaxation_and_ground_state": ["The learned potential PET-MAD, first guess at the structure, which DFT may not use (6 atoms): 10 s on 4 vCPUs (AMD EPYC).", "r²SCAN single point, 4 runs (6 atoms): from 8 s (216 k-points, light settings) to 15 s (216 k-points, spin-polarised, light settings) on 4 vCPUs (AMD EPYC), summing to 48 s.", "r²SCAN relaxation, 4 runs (6 atoms): from 12 s (294 k-points, spin-polarised, 2 steps) to 24 s (576 k-points, spin-polarised, 5 steps) on 16 vCPUs (AMD EPYC), summing to 67 s.", "r²SCAN single point with band energies (6 atoms, 576 k-points, bands at 158 k-points, spin-polarised): 15 s on 16 vCPUs (AMD EPYC).", "r²SCAN single point with density of states (6 atoms, 128 k-points, 1,024-point k-mesh for the density of states, spin-polarised): 29 s on 4 vCPUs (AMD EPYC).", "r²SCAN+SOC single point with density of states (6 atoms, 128 k-points, 1,024-point k-mesh for the density of states): 23 s on 16 vCPUs (AMD EPYC).", "Together these used 34 vCPU-minutes."]}}